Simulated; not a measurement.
{"formula": "Zr5Ga3", "space_group": "P6_3/mcm", "property": "a calculation that gave no result", "of": {"calculation": "magnetocrystalline anisotropy", "settings": {"functional": "r2SCAN", "self-consistent": false}}, "method": {"name": "magnetocrystalline anisotropy, for the crystal as relaxed in r²SCAN", "program": "dft"}, "caution": "The crystal's structure or ground state is in some doubt; see the notes after the results.", "structure": {"cell": {"a": 8.091, "c": 5.768}, "sites": [["Zr", "4d", "1/3", "2/3", 0], ["Zr", "6g", 0.2429, 0, 0.25], ["Ga", "6g", 0.6079, 0, 0.25]], "relaxed_in": "r²SCAN", "starting_structure": "a calculated one from the Materials Project"}, "ground_state": {"method": "r²SCAN", "program": "dft", "energy_above_hull_meV_per_atom": 4, "magnetic_order": "ferromagnetic"}, "notes_on_the_results": {"notes": ["The anisotropy is not settled, since the spins' response to spin–orbit coupling could not be solved.", "The remaining notes are on the crystal's structure and ground state.", "Learned potentials relaxed some other structures of this formula and put them higher, and DFT didn't calculate them, so one may still be lower.", "DFT often gives a metal weak moments that the real one lacks, so this one's may not be real."]}, "run_times": {"this_calculation": ["r²SCAN single point with force-theorem magnetic anisotropy, stopped by an error (16 atoms, 175 k-points, spin-polarised): 41 s on 16 vCPUs (AMD EPYC)."]}}